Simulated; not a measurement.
{"formula": "KCaInCl6", "space_group": "P-31c", "property": "refractive index and optical absorption", "method": {"name": "r²SCAN+rVV10 by independent particles, moved to HSE06's gap, without excitons, local fields, phonons or spin–orbit coupling", "program": "dft", "known_error": "In our tests on 54 crystals with direct gaps over 1.2 eV, it missed the refractive index measured below the gap by 3% on average, while Abbe numbers were about a quarter too high, and absorption near the edge was often only half the measured."}, "notes": ["The onsets rest on HSE06's gap, which is too narrow in such halides, and leave out excitons, which lower a real edge and so take back part of that error. In our tests on five, that gap lay from 1.5 eV under the measured edge of absorption to 0.3 above it.", "The remaining notes are on the crystal's structure and ground state.", "The gap of a halide in r²SCAN+rVV10 is typically 25 to 35% too narrow, by our tests."], "values": {"refractive_index_at_long_wavelengths": 1.66, "electronic_permittivity": 2.77, "refractive_index_at_589_nm": 1.69, "refractive_index_at_589_nm_by_polarisation": {"across c": 1.69, "along c": 1.68}, "birefringence_at_long_wavelengths": 0.015, "birefringence_at_589_nm": 0.016, "abbe_number": 41, "onset_of_direct_absorption_at_1_per_μm_eV": 5.46, "onset_above_band_gap_eV": 0.1, "onset_of_direct_absorption_at_10_per_μm_eV": 5.69, "direct_absorption_at_589_nm_per_μm": 0, "efficiency_of_an_ideal_solar_cell_0.5_μm_thick_by_direct_absorption_percent": 0.0}, "structure": {"cell": {"a": 6.865, "c": 12.956}, "sites": [["K", "2b", 0, 0, 0], ["Ca", "2c", "1/3", "2/3", 0.25], ["In", "2d", "2/3", "1/3", 0.25], ["Cl", "12i", 0.0219, 0.379, 0.6365]], "relaxed_in": "r²SCAN+rVV10", "starting_structure": "a calculated one from the Alexandria database"}, "ground_state": {"method": "r²SCAN+rVV10", "program": "dft", "energy_above_hull_meV_per_atom": 9, "magnetic_order": "none"}, "notes_on_the_results": {"notes": ["Every transition is moved up by 0.87 eV, which makes the least direct gap 5.40 eV, as in HSE06. The band gap in HSE06 is 5.36 eV, and without phonons nothing is absorbed between the two.", "The transition across r²SCAN+rVV10's least direct gap, at Γ, is weak: its Kane energy 2|p|²/m is 0.03 eV, as a mean over polarisations (0.04 across c and 0.00 along c). That is summed over the 2 transitions within about 0.03 eV of the lowest. The first transition at that point whose mean Kane energy is 1 eV or more lies 0.17 eV higher.", "Some polarisation reaches 1 per μm at 5.43 eV, and at 5.54 eV all of them do, a spread of 0.11 eV. By axis, it is first reached at 5.54 eV across c and 5.43 eV along c.", "Up to 12 eV, the mean ε₂, smoothed by 0.1 eV, has peaks of 1.2 at 6.2 eV, 5.3 at 7.9 eV and 5.1 at 9.6 eV."]}, "run_times": {"this_property": ["HSE06 single point with band energies (18 atoms, 12 k-points, bands at 2 k-points): 22 s on 16 vCPUs (Intel Xeon).", "r²SCAN+rVV10 single point with independent-particle optics (18 atoms, 48 k-points, 177 bands, k·p interpolation between the k-points): 91 s on 4 vCPUs (Intel Xeon).", "r²SCAN+rVV10 single point with independent-particle optics (18 atoms, 48 k-points, 1 k-point for the optics, 62 empty bands): 39 s on 4 vCPUs (Intel Xeon).", "Together these used 15 vCPU-minutes."]}}